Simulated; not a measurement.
{"formula": "Ti3CoC", "space_group": "Cmcm", "property": "Bader charges", "method": {"name": "r²SCAN, with Bader's analysis of the density", "program": "our DFT code", "known_error": "In our tests on over 100 crystals, our DFT code's and VASP's mean charges of an element differed by 0.01 e in the median, and by about 0.3 e at most, in perchlorates, where our DFT code's match a calculation with all the electrons."}, "notes": ["Sites are numbered by element in the order of the structure's list, and are given only where an element's atoms differ by 0.05 e or more.", "A Bader charge is not an oxidation state: in a salt it's usually smaller, and in an alloy it also counts how the atoms share the space.", "Our own script averages the atoms' charges, and gives any maximum of the density on a bond between two like atoms of a non-metal or metalloid to those atoms.", "Electrons between the atoms, as in an electride, count as an atom's unless the density has a maximum there.", "The remaining notes are on the crystal's structure and ground state.", "r²SCAN puts the magnetic metals Cr, Fe and Co too low in energy beside many of their compounds, so one that has been made can seem unstable, most of all where that element is among its competing phases.", "r²SCAN can give a metal moments that are too large, or that the real one lacks, and can choose the wrong order."], "structure": {"cell": {"a": 3.047, "b": 10.456, "c": 8.21}, "sites": [["Ti", "4c", 0, 0.0641, 0.25], ["Ti", "8f", 0, 0.3684, 0.061], ["Co", "4c", 0, 0.749, 0.25], ["C", "4a", 0, 0, 0]], "relaxed_in": "r²SCAN", "starting_structure": "a calculated one from the Alexandria database"}, "values": {"mean_charges_e": {"Ti": 1.33, "Co": -1.91, "C": -2.08}, "charges_of_unlike_sites_e": {"Ti1": 1.26, "Ti2": 1.37}, "mean_basin_volumes_Å3": {"Ti": 10.5, "Co": 20.6, "C": 13.3}}, "ground_state": {"method": "r²SCAN", "program": "our DFT code", "energy_above_hull_meV_per_atom": 86, "magnetic_order": "antiferromagnetic"}, "run_times": {"this_property": ["Our DFT code, r²SCAN single point with Bader charges (20 atoms, 324 k-points, spin-polarised): 77 s on 16 vCPUs (AMD EPYC)."]}}